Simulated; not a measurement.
{"formula": "Ag6Br5Cl", "space_group": "P3m1", "property": "electric field gradients and quadrupole couplings", "method": {"name": "r²SCAN+rVV10", "program": "dft", "known_error": "In our tests on 74 crystals, 83 quadrupole couplings of various elements lay typically 10% from the measured ones, and within 25% four times in five, though small ones can be far off."}, "notes": ["The gradients are for atoms at rest. Vzz is the tensor's principal value of largest size. A coupling is the size of eQVzz/h, for the isotope's tabulated quadrupole moment Q (Stone, IAEA, INDC(NDS)-0833, 2021). A site's number counts its element's sites in the structure's order.", "The remaining notes are on the crystal's structure and ground state.", "r²SCAN+rVV10 puts Cu's and Ag's filled d levels too high, so such a compound's gap is typically 1 to 2 eV too narrow, and can close."], "caution": "The crystal's structure or ground state is in some doubt; see the notes after the results.", "values": {"sites": {"Ag1": {"Vzz_1e21_V_per_m2": 1.74, "asymmetry": 0.0}, "Ag2": {"Vzz_1e21_V_per_m2": 0.27, "asymmetry": 0.0}, "Ag3": {"Vzz_1e21_V_per_m2": 0.181, "asymmetry": 0.0}, "Ag4": {"Vzz_1e21_V_per_m2": -0.017, "asymmetry": 0.0}, "Ag5": {"Vzz_1e21_V_per_m2": 0.59, "asymmetry": 0.0}, "Ag6": {"Vzz_1e21_V_per_m2": 0.064, "asymmetry": 0.0}, "Br1": {"Vzz_1e21_V_per_m2": 8.89, "asymmetry": 0.0, "isotope": "79Br", "quadrupole_coupling_size_MHz": 66.3, "highest_NQR_line_MHz": 33.2}, "Br2": {"Vzz_1e21_V_per_m2": 8.07, "asymmetry": 0.0, "isotope": "79Br", "quadrupole_coupling_size_MHz": 60.2, "highest_NQR_line_MHz": 30.1}, "Br3": {"Vzz_1e21_V_per_m2": 4.82, "asymmetry": 0.0, "isotope": "79Br", "quadrupole_coupling_size_MHz": 35.9, "highest_NQR_line_MHz": 18.0}, "Br4": {"Vzz_1e21_V_per_m2": 8.68, "asymmetry": 0.0, "isotope": "79Br", "quadrupole_coupling_size_MHz": 64.8, "highest_NQR_line_MHz": 32.4}, "Br5": {"Vzz_1e21_V_per_m2": 8.45, "asymmetry": 0.0, "isotope": "79Br", "quadrupole_coupling_size_MHz": 63.1, "highest_NQR_line_MHz": 31.6}, "Cl": {"Vzz_1e21_V_per_m2": 0.53, "asymmetry": 0.0, "Vzz_axis": "along c (towards a neighbouring Ag)", "isotope": "35Cl", "quadrupole_coupling_size_MHz": 1.04, "highest_NQR_line_MHz": 0.521}}}, "structure": {"cell": {"a": 4.306, "c": 19.856}, "sites": [["Ag", "1a", 0, 0, 0], ["Ag", "1a", 0, 0, 0.3166], ["Ag", "1a", 0, 0, 0.6553], ["Ag", "1b", "1/3", "2/3", 0.5716], ["Ag", "1b", "1/3", "2/3", 0.9082], ["Ag", "1c", "2/3", "1/3", 0.2327], ["Br", "1a", 0, 0, 0.1768], ["Br", "1a", 0, 0, 0.5155], ["Br", "1a", 0, 0, 0.8567], ["Br", "1b", "1/3", "2/3", 0.7112], ["Br", "1c", "2/3", "1/3", 0.3723], ["Cl", "1b", "1/3", "2/3", 0.0417]], "relaxed_in": "r²SCAN+rVV10", "starting_structure": "a calculated one, made by putting other elements into a structure from the Materials Project or the Crystallography Open Database and relaxing it with the learned potential PET-OMat"}, "ground_state": {"method": "r²SCAN+rVV10", "program": "dft", "energy_above_hull_meV_per_atom": 77, "magnetic_order": "none"}, "notes_on_the_results": {"notes": ["By Löwdin's projections, Cl's p orbital along the axis of Vzz holds 1.85 electrons, and the two across it 1.86 each on average. These counts move charge from anions to cations, so they compare only between sites with like neighbours, and to about 0.03 electron. In our tests an imbalance of under 0.2 electron followed the gradient poorly.", "The remaining notes are on the crystal's structure and ground state.", "The crystal's relaxation moved far from the starting structure.", "Another structure of this formula, one from Alexandria in space group C2/m, lies 76 meV per atom below the crystal."]}, "run_times": {"this_property": ["r²SCAN+rVV10 single point with electric field gradients (12 atoms, 162 k-points): 45 s on 4 vCPUs (Intel Xeon).", "r²SCAN+rVV10 single point (12 atoms, 162 k-points): 67 s on 4 vCPUs (Intel Xeon).", "Together these used 7.5 vCPU-minutes."]}}